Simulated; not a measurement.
{"reaction": "Sc(OSiMe3)3 → Sc(OSiMe3)2 + OSiMe3", "what": "Loss of OSiMe3 from tris(trimethylsiloxo)scandium as a radical, in the gas", "ligands": {"OSiMe3": "trimethylsiloxo"}, "about": "Each species is calculated as one uncharged molecule in vacuum, in its lowest form found, whatever its form in a real solid, liquid or vapour. Molecules are chosen to fill series, and some have never been made.", "series": ["Loss of OSiMe3 from M(OSiMe3)3 as a radical, in the gas", "Loss of X from ScX3 as a radical, in the gas", "Loss of OSiMe3 from Sc(OSiMe3)Z2 as a radical, in the gas"], "method": {"program": "The DFT code, in Gaussian basis sets, with all electrons and scalar relativity (X2C).", "structures": "Shapes, conformers and spins were searched with the learned potential OrbMol-v2. The lowest few of each spin were then relaxed in PBE0-D3(BJ), which also gave the harmonic vibrations. That used x2c-TZVPPall on C and H, and the energies' basis on other atoms.", "energies": "Single points on those structures, each with a search for lower electronic states, in x2c-TZVPPall (quadruple zeta from K on) with added diffuse functions, and with no counterpoise correction. Open shells are unrestricted, and so is a singlet where that lowers it. Each species has the spin that is lowest in ωB97M-V, which is the main method. ωB97M(2) is a double hybrid. Its second-order term can fail badly for a partly filled d shell, above all in the first row.", "CCSD(T)": "On restricted Hartree–Fock orbitals, in x2c-TZVPPall, plus MP2's change on going to x2c-QZVPPall with added diffuse functions. Hf to Hg instead have cc-pwCVTZ-PP and cc-pwCVQZ-PP, with core potentials. The valence is correlated, with any shells just under it, and the rest is frozen. It isn't extrapolated to a complete basis.", "thermal_terms": "An ideal gas at 1 bar, of rigid rotors with PBE0-D3(BJ)'s unscaled harmonic vibrations. The entropy of modes under about 100 cm⁻¹ is damped by Grimme's formula. Only one conformer counts, so entropies and free energies of floppy molecules are rough. All the methods share these terms, and the spin–orbit shift.", "charges_and_bond_orders": "Intrinsic charges and spin populations come from the DFT code's own form of intrinsic atomic orbitals, and bond orders are Wiberg–Mayer indices in similar orbitals.", "spin_orbit_coupling": "Only degenerate radicals' first-order lowering is counted, from their PBE0 orbitals, or for a free atom from the DFT code's built-in PBE atom."}, "check_against_measurements": "This reaction counts as unchecked, as the check had too few cases like it. On 30 measured transition metals' bond enthalpies (nearly all to F, Cl or methyl, and none of them to Zr or Hf), ωB97M-V is off by a mean of 18 kJ/mol (4.8%), and passes the marks that were set beforehand.", "check_of_the_search": "Of 139 random reactions that were searched again, with 2.5 times the effort and other random starts, 0 of 263 species and 2 of 32 saddles came out over 4 kJ/mol lower. The largest fall in a barrier was 41 kJ/mol (13%). The reaction enthalpies moved by a mean of 0.1 kJ/mol (0.04%). That leaves out 1 whose repeat hadn't ended.", "products_less_reactants": {"enthalpy_at_298_K_kJ_per_mol": {"ωB97M-V": 550.9, "PBE0-D3(BJ)": 531.9, "r²SCAN-D4": 530.4, "ωB97M(2)": 551.8, "CCSD(T)": 571.5}, "agreement": "The 5 values agree on its sign. They span 41 kJ/mol, or 7% of ωB97M-V's.", "its_parts_kJ_per_mol": {"ωB97M-V electronic energy": 558.5, "spin–orbit shift": -0.7, "PBE0-D3(BJ) zero-point energy": -5.7, "heating to 298 K": -1.1}, "PBE0-D3(BJ)_entropy_at_298_K_J_per_mol_K": 156, "ωB97M-V_Gibbs_energy_at_1_bar_kJ_per_mol": {"298 K": 504, "500 K": 469, "700 K": 434}, "D3(BJ)_dispersion's_part_of_PBE0's_value_kJ_per_mol": 5.8}, "the_broken_bond_in_PBE0-D3(BJ)": {"ligand": "OSiMe3", "distances_Å": {"Sc–O": 1.889}, "bond_order": 0.85, "relaxed_force_constant_N_per_m": 320, "ligand's_intrinsic_charge_e": -0.5, "ligand's_Bader_charge_e": -0.71, "electronic_energy_to_part_the_unrelaxed_fragments_kJ_per_mol": 549, "their_relaxation_afterwards_kJ_per_mol": {"the rest": -4, "the ligand": -6}}, "ceilings_on_the_rate": {"method": "A rough ceiling, as no path was searched: the equilibrium constant, times the rate at which the two products would rejoin if every collision of hard spheres 5 Å across did so, and at most kT/h. A barrier to rejoining, a change of spin or the need to line up makes the real rate lower, perhaps by powers of ten. It's the forward rate alone, in the high-pressure limit, so a small molecule at a reactor's pressure can be far slower, and a surface far faster. The rates aren't checked against measurements, and an error of 10 kJ/mol changes one 8-fold at 300 °C. The methods share their entropies, whose error can be tenfold too, and isn't in the spread.", "200 °C": {"log10_of_the_rate_per_s": {"ωB97M-V": -42.6, "PBE0-D3(BJ)": -40.5, "r²SCAN-D4": -40.4, "ωB97M(2)": -42.7, "CCSD(T)": -44.9}, "spread_across_methods_in_powers_of_ten": 4.5, "in_ωB97M-V": {"set_by": "the products' parting", "ΔH_kJ_per_mol": 549, "log10_of_the_prefactor_of_exp(−ΔH/RT)_per_s": 17.9}}, "300 °C": {"log10_of_the_rate_per_s": {"ωB97M-V": -32.0, "PBE0-D3(BJ)": -30.2, "r²SCAN-D4": -30.1, "ωB97M(2)": -32.0, "CCSD(T)": -33.8}, "spread_across_methods_in_powers_of_ten": 3.7, "in_ωB97M-V": {"set_by": "the products' parting", "ΔH_kJ_per_mol": 547, "log10_of_the_prefactor_of_exp(−ΔH/RT)_per_s": 17.9}}, "400 °C": {"log10_of_the_rate_per_s": {"ωB97M-V": -24.5, "PBE0-D3(BJ)": -23.0, "r²SCAN-D4": -22.9, "ωB97M(2)": -24.5, "CCSD(T)": -26.1}, "spread_across_methods_in_powers_of_ten": 3.2, "in_ωB97M-V": {"set_by": "the products' parting", "ΔH_kJ_per_mol": 546, "log10_of_the_prefactor_of_exp(−ΔH/RT)_per_s": 17.9}}}, "species": [{"species": "Sc(OSiMe3)3", "name": "tris(trimethylsiloxo)scandium", "formula": "C9H27O3ScSi3", "spin": "singlet", "starts_relaxed": {"by the learned potential": 48, "by DFT, until clearly higher": 2}, "in_PBE0-D3(BJ)": {"bonds_to_the_centre": [{"ligand": "OSiMe3", "count": 3, "distances_Å": {"Sc–O": 1.886}, "bond_order": 0.85, "relaxed_force_constant_N_per_m": 322, "ligand's_intrinsic_charge_e": -0.5}], "angles_degrees": {"O–Sc–O": [118, 121]}, "centre's_charge_e": {"intrinsic": 1.5, "Bader": 2.13}, "dipole_moment_D": 0.21, "highest_filled_level_eV": -7.65, "orbital_gap_eV": 5.98, "zero_point_energy_kJ_per_mol": 905.1, "entropy_at_298_K_J_per_mol_K": 808, "strongest_harmonic_infrared_bands_[cm⁻¹,km/mol]": [[482, 162], [856, 608], [969, 3088], [1272, 362], [3127, 238]], "atoms_Å": "Sc 0.000 0.000 0.000; C -0.805 -3.806 -1.963; Si -0.461 -2.140 -2.744; C 1.082 -2.239 -3.796; C -1.916 -1.622 -3.798; O -0.234 -1.030 -1.562; H -0.953 -4.580 -2.719; H -1.706 -3.767 -1.345; H 0.024 -4.117 -1.323; H 0.964 -2.963 -4.606; H 1.945 -2.544 -3.200; H 1.309 -1.268 -4.244; H -2.829 -1.558 -3.202; H -2.095 -2.337 -4.605; H -1.740 -0.644 -4.251; C -2.506 -1.563 3.394; Si -0.705 -1.779 2.938; C 0.377 -1.311 4.390; C -0.383 -3.557 2.452; O -0.356 -0.805 1.668; H -2.719 -0.526 3.664; H -3.157 -1.835 2.560; H -2.776 -2.192 4.247; H 0.167 -1.940 5.259; H 1.435 -1.426 4.143; H 0.212 -0.271 4.680; H -0.626 -4.244 3.267; H -0.985 -3.839 1.585; H 0.667 -3.708 2.192; C -0.144 4.510 -0.176; Si 1.267 3.283 -0.219; C 2.423 3.596 1.219; C 2.203 3.451 -1.830; O 0.660 1.767 -0.102; H -0.834 4.342 -1.006; H 0.222 5.537 -0.250; H -0.709 4.423 0.755; H 3.255 2.888 1.213; H 1.898 3.487 2.171; H 2.842 4.604 1.180; H 1.548 3.259 -2.683; H 2.619 4.455 -1.945; H 3.031 2.739 -1.878"}}, {"species": "Sc(OSiMe3)2", "name": "bis(trimethylsiloxo)scandium", "formula": "C6H18O2ScSi2", "spin": "doublet", "⟨S²⟩_in_ωB97M-V": 0.75, "starts_relaxed": {"by the learned potential": 32, "by DFT, until clearly higher": 3}, "in_PBE0-D3(BJ)": {"bonds_to_the_centre": [{"ligand": "OSiMe3", "count": 2, "distances_Å": {"Sc–O": 1.857}, "bond_order": 0.96, "relaxed_force_constant_N_per_m": 337, "ligand's_intrinsic_charge_e": -0.45}], "angles_degrees": {"O–Sc–O": [117]}, "centre's_charge_e": {"intrinsic": 0.89, "Bader": 1.41}, "centre's_intrinsic_spin_population": 1.01, "dipole_moment_D": 0.37, "highest_filled_level_eV": -4.39, "orbital_gap_eV": 2.72, "zero_point_energy_kJ_per_mol": 604.0, "entropy_at_298_K_J_per_mol_K": 597, "strongest_harmonic_infrared_bands_[cm⁻¹,km/mol]": [[857, 315], [945, 924], [1021, 919], [1272, 219], [3128, 140]], "atoms_Å": "Sc 0.000 0.000 0.000; C 1.977 -0.203 -3.678; Si 2.678 0.491 -2.088; C 4.327 -0.302 -1.716; C 2.870 2.345 -2.236; O 1.640 0.159 -0.856; H 2.646 -0.012 -4.521; H 1.010 0.250 -3.912; H 1.832 -1.283 -3.603; H 4.741 0.083 -0.781; H 4.225 -1.385 -1.618; H 5.049 -0.102 -2.512; H 3.267 2.770 -1.312; H 3.552 2.608 -3.048; H 1.908 2.823 -2.439; C -1.510 2.453 -3.045; Si -2.362 0.966 -2.295; C -4.085 1.427 -1.743; C -2.433 -0.422 -3.545; O -1.504 0.460 -0.986; H -0.498 2.203 -3.373; H -1.437 3.269 -2.322; H -2.059 2.825 -3.915; H -4.693 1.765 -2.586; H -4.056 2.231 -1.005; H -4.589 0.571 -1.287; H -2.917 -1.304 -3.120; H -2.996 -0.126 -4.433; H -1.430 -0.712 -3.866"}}, {"species": "OSiMe3", "name": "trimethylsiloxyl radical", "formula": "C3H9OSi", "smiles": "C[Si](C)(C)[O]", "spin": "doublet", "⟨S²⟩_in_ωB97M-V": 0.754}], "run_times": ["search over shapes, conformers and spins, with the learned potential OrbMol-v2, 3 runs (14 to 43 atoms): 21 to 345 s each on 4 vCPUs (AMD EPYC).", "PBE0-D3(BJ) relaxations and vibrations, in the DFT code, 2 runs (29 to 43 atoms): 766 to 1,092 s each on 16 vCPUs (AMD EPYC).", "single points in four functionals, with PBE0's charges and bond orders, in the DFT code, 2 runs (29 to 43 atoms): 354 to 528 s each on 16 vCPUs (AMD EPYC).", "PBE0-D3(BJ) relaxations and vibrations, in the DFT code (14 atoms): 65 s on 4 vCPUs (AMD EPYC).", "single points in four functionals, with PBE0's charges and bond orders, in the DFT code (14 atoms): 90 s on 4 vCPUs (AMD EPYC).", "CCSD(T) in a triple-zeta basis, and MP2 in a quadruple-zeta one, in the DFT code, 2 runs (29 to 43 atoms): 166 to 167 s each on one H200.", "CCSD(T) in a triple-zeta basis, and MP2 in a quadruple-zeta one, in the DFT code (14 atoms): 172 s on 16 vCPUs (AMD EPYC).", "PBE0-D3(BJ) single points of the two unrelaxed fragments, in the DFT code (29 atoms): 33 s on 16 vCPUs (AMD EPYC)."]}